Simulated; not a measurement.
{"formula": "Bi6SiTe10", "space_group": "R-3m", "property": "dielectric response", "method": {"name": "r²SCAN perturbation theory for the field, and r²SCAN+rVV10 finite displacements for the vibrations, at 0 K", "program": "dft", "known_error": "In our tests of r²SCAN on salts of Pb or Bi, without spin–orbit coupling, the electronic permittivity was typically 26% too low where it was over 10 (6 crystals)."}, "notes": ["The indices and the reflectance, at normal incidence, hold well below the gap and above the vibrations, and the polarisability is by Clausius and Mossotti's relation. A single permittivity is a mean over directions, and the single index and the reflectance follow from the mean electronic permittivity. The principal indices are listed lowest first, and the birefringence is their spread.", "Tensors have x along a and y in the plane of a and b, and a Born tensor is that of the atom at its site's listed position, with a row for each direction of the field. An element's sites are numbered in the structure's order.", "The listed frequencies are harmonic, at Γ and transverse, with each degenerate set given once, and a negative one is imaginary. Stability away from Γ wasn't calculated.", "The remaining notes are on the crystal's structure and ground state.", "Without spin–orbit coupling, the gap in r²SCAN+rVV10 of a compound of Pb, Bi or Po can be far wider than the real one, as it is in PbTe and Bi₂Te₃.", "With spin–orbit coupling a gap in r²SCAN+rVV10 is usually too narrow, so it needn't be nearer the real one than the gap without."], "caution": "Some of these results are doubtful; see the notes after them.", "values": {"static_permittivity": null, "electronic_permittivity": 27.6, "ionic_permittivity": null, "refractive_index": 5.25, "principal_refractive_indices": [4.501, 5.588, 5.588], "birefringence": 1.087, "reflectance_below_the_gap": 0.462, "electronic_polarisability_Å3_per_formula_unit": 123, "static_permittivity_tensor": null, "electronic_permittivity_tensor": [[31.2, 0, 0], [0, 31.2, 0], [0, 0, 20.3]], "born_charges_e": [{"site": "Bi1", "mean": 6.03, "tensor": [[7.31, 0, 0], [0, 7.31, 0], [0, 0, 3.47]]}, {"site": "Bi2", "mean": 6.49, "tensor": [[8.01, 0, 0], [0, 8.01, 0], [0, 0, 3.45]]}, {"site": "Bi3", "mean": 6.05, "tensor": [[7.3, 0, 0], [0, 7.3, 0], [0, 0, 3.55]]}, {"site": "Si", "mean": 6.57, "tensor": [[8.58, 0, 0], [0, 8.58, 0], [0, 0, 2.54]]}, {"site": "Te1", "mean": -3.86, "tensor": [[-5.11, 0, 0], [0, -5.11, 0], [0, 0, -1.35]]}, {"site": "Te2", "mean": -5.46, "tensor": [[-5.79, 0, 0], [0, -5.79, 0], [0, 0, -4.8]]}, {"site": "Te3", "mean": -3.35, "tensor": [[-4.45, 0, 0], [0, -4.45, 0], [0, 0, -1.16]]}, {"site": "Te4", "mean": -5.88, "tensor": [[-7.12, 0, 0], [0, -7.12, 0], [0, 0, -3.39]]}, {"site": "Te5", "mean": -3.31, "tensor": [[-4.45, 0, 0], [0, -4.45, 0], [0, 0, -1.04]]}], "infrared_active_frequencies_cm-1": [-29, 17, 18, 37, 57, 69, 72, 88, 103, 108, 114, 119, 137, 145, 149, 220], "permittivity_that_each_adds": null, "other_optical_frequencies_cm-1": [13, 19, 29, 38, 44, 61, 76, 98, 104, 106, 110, 116, 118, 147, 147, 148], "highest_polar_longitudinal_frequency_cm-1": 223}, "structure": {"cell": {"a": 4.353, "c": 104.715}, "sites": [["Bi", "6c", 0, 0, 0.2368], ["Bi", "6c", 0, 0, 0.2984], ["Bi", "6c", 0, 0, 0.4692], ["Si", "3a", 0, 0, 0], ["Te", "6c", 0, 0, 0.0515], ["Te", "6c", 0, 0, 0.1162], ["Te", "6c", 0, 0, 0.181], ["Te", "6c", 0, 0, 0.3482], ["Te", "6c", 0, 0, 0.4133]], "relaxed_in": "r²SCAN+rVV10", "starting_structure": "a guess, made by putting other elements into another crystal's structure, and relaxing or resizing it with learned potentials"}, "ground_state": {"method": "r²SCAN+rVV10", "program": "dft", "energy_above_hull_meV_per_atom": 53, "magnetic_order": "none"}, "notes_on_the_results": {"notes": ["The least direct gap is only 0.74 eV in r²SCAN+rVV10, whose gaps are usually too narrow, and spin–orbit coupling is left out, so the electronic permittivity and the figures that follow from it may be far off.", "The static permittivity is too unsure to count as a result. A vibration at Γ is imaginary, at 29i cm⁻¹, so in r²SCAN+rVV10 the crystal would distort, unless zero-point motion or heat holds it. The ions' response holds only at a minimum. Moving the atoms along the vibration at 29i cm⁻¹ would lower the space group to Cm or C2, or further, depending on how its components are combined. From the electrons and the real vibrations alone, the static permittivity would be 228 in the plane of a and b and 26.8 along c, with a mean of 161. That leaves out a polar vibration that came out imaginary or at zero, so a real crystal's value may be far higher for a field along that vibration's dipole.", "The lowest optical vibration's kinetic energy is 45% Bi, 34% Si and 22% Te, and the highest one's 92% Si.", "By site, the lowest vibration's kinetic energy is 44% Bi2, 34% Si and 14% Te4.", "Spin–orbit coupling closes the gap in r²SCAN+rVV10, so these values, which leave it out, may be far off.", "The structure's symmetry forbids piezoelectricity.", "The remaining notes are on the crystal's structure and ground state.", "Spin–orbit coupling takes the ground state's density of states at the Fermi level from 0.00 to 0.02 per eV per atom."]}, "run_times": {"this_property": ["r²SCAN+rVV10 finite-difference Γ-point phonons with their ground state, 2 runs (17 atoms): 3.8 min (100 k-points) and 16 min (361 k-points) on 16 vCPUs.", "r²SCAN DFPT permittivity and Born charges with their ground state (17 atoms, 100 k-points, 675-point k-mesh for the density and further k-points of its own for the field's response): 6.1 min on 16 vCPUs (AMD EPYC).", "Together these used 6.9 vCPU-hours."]}}